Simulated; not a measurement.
{"film": "amorphous Ga–Zn oxide (Ga:Zn = 1:1)", "defect": "a proton", "series": "Protons in whole cells of amorphous In–Ga–Zn oxides, from film to film", "method": "Plane-wave PAW DFT in our DFT code, at the one k-point (¼, ¼, ¼) and at the film's own fixed lattice. r²SCAN found the structures, with the middle of a smooth cutoff at 330 eV in the searches and then at 540 eV. HSE06, DD-PBE0 and HISS are single points at those structures, at 510 eV. DD-PBE0 has 1/ε∞ = 0.306 of exact exchange, by the film's calculated ε∞, and HISS is a double range-separated hybrid. An even number of electrons was relaxed without spin, and then tested for a lower magnetic state in r²SCAN, but not in the hybrids. \"HSE06, relaxed\" has each structure converged again in HSE06. The search alone was at the k-point (½, ½, ½). A site is named by the metals about its O in the perfect film. The proton was relaxed from three starts on every O, and from more on the lower ones, with no anneal of the film. The hydride was relaxed in holes throughout the cell, and again about the lowest. A minimum or a hop wasn't kept if its atoms that move over 0.5 Å are 20 or more, and form a chain across the cell, and so join their own images. A glass can relax for good when it's disturbed. So at low or limiting minima the defect was undone and the film relaxed, and any gain of over 0.05 eV was added back there, and at each minimum that is nearer to that film than to the first. That test can miss a gain, so a low site may still owe some of its depth to one. It can also find a gain that a form hadn't taken, which puts that form too high. At −1, H was also searched throughout the cell as a hydroxyl beside two electrons that metals trap, mostly by drawing two metals together as the O between them made way. That search was at (¼, ¼, ¼), and passed over any form whose undoing left the glass itself lower. Each such form has its own correction for images. It had no hops, so how fast it arises is unknown. Hops between those minima were then tried in rounds, the likeliest to carry the flow first, by nudged elastic bands or from guessed saddles, and each saddle was converged and relaxed down both sides. It gets the lesser of their gains, and lies no lower than either. A converged elastic band also joins its own ends, at its top, and a low one that failed to was run longer, with twice the images. A band can step over a narrow saddle or a gain, or pass through a minimum or a hop that spans the cell, and so may join its ends too low. The search paired only minima whose O lie within 3.5 Å in the perfect film, and tried at most two hops between two O. But the film can shift two O together, so a last stage also allowed pairs whose O lie further apart, and any hop that was guessed to be low. It tried those that were likely to lower the way across, in up to six rounds. The long-range barrier is the top of the lowest way that was found from a site to its own periodic image, over the cell's lowest site, without the zero-point energy. The diffusivity D is that of one defect in equilibrium on the whole periodic network, as the mean of three axes. The search aims at the lowest way in any direction, so D is often that of one channel, which repeats from cell to cell. Rates are from harmonic transition-state theory with quantum modes and no thermal expansion, times Skodje and Truhlar's tunnelling factor for a parabolic barrier. A prefactor is one saddle's rate divided by exp(−barrier/kT), so it includes the zero-point energy, which the barrier leaves out. Every method's rate has r²SCAN's prefactor, in which any other mode within 15 cm⁻¹ of zero counts as 15. The modes are the whole cell's, at the search's settings. A site's share of the time includes its vibrations' free energy, and a rate from the lowest site counts only for that site's share. Only the sites and saddles that matter most were converged at 540 eV, and have their own hybrids and modes. The rest keep the search's energies, moved as those moved on average, though a hybrid can reorder them by a few tenths of an eV. A linear fit of ours, of the hybrids' energies to interatomic distances, then picked any further minima of charge +1 that a hybrid might put under the lowest, and up to three of those were converged too. One was passed over if it lay in another relaxed film, or if its own or a neighbour's undoing showed a gain in r²SCAN, or by that fit one of over half its depth in a hybrid. No value is the fit's. It also picked saddles to converge, where their assumed heights made a hybrid's way across seem too low or too high. A step's free energy is never taken as lower than that of either end. Where unconverged minima more than halved D in that way, the weightiest were converged too. A missed hop would make D too low, and a missed deeper site too high. A real film also has rarer and deeper sites than one cell, and other defects that trap, so fewer defects should move more slowly there. A formation energy has the Fermi level at the same method's conduction edge, with the atoms at rest, counts O from ½O₂ and H from ½H₂, and has Kumagai and Oba's correction for a charge's images, as the mean over the cell's converged structures at that charge. The level is the Fermi level at which the lowest forms that were found at the two charges tie, wherever they lie in the cell. It's counted from that edge, so one in the gap is negative. D at the edge is for the Fermi level at the conduction edge, if the proton freely becomes the cell's lowest hydride or, where that was searched, its lowest hydroxyl beside two trapped electrons, which are assumed not to move. It counts H's own three modes in each. A hydride can in fact hop, which may raise it by several decades where the (+1/−1) level is in the gap, while a lower form at −1 would lower it. In, Ga and Zn count as bonded to O within 2.65, 2.35 and 2.5 Å, and to H within 2.45, 2.2 and 2.25. A bond to O is broken or made if it passes that by 0.15 Å on both sides.", "film's_making": "The film is modelled by 8 cubic, periodic and stoichiometric cells of 162 atoms, with no surface and no hydrogen of their own. A learned potential cooled each from a melt, at 10 K/ps from 1,900 to 700 K, at no pressure. r²SCAN relaxed the cells to zero pressure, though a cube keeps a shear stress of about 1 GPa, and aged them: it put a vacancy (neutral, and +2) or a proton at each O, or a hydride beside each metal atom, relaxed, undid that and relaxed again, and kept any form that was over 0.04 eV lower with no O–O or metal–metal bond. A wider search can still find lower ones. A sputtered or ALD film isn't made so, and its structure may differ.", "known_errors": "In six cells of different compositions, r²SCAN's search went on with more starts at every O and about 70% more hops, but within its limits on which minima it pairs. That moved the barrier by at most 0.04 eV (3%), and D at 300 °C by at most 0.4 of a decade. An anneal by a learned potential, of 32 ps at up to 900 K, then led to a deeper site in two, by 0.12 and 0.18 eV (9 and 15% of the barrier, and about a decade in D), or in all six, by up to 0.5, if changes that span the cell count. In 14 cells the lowest site and the two weightiest saddles were converged again in a cell eight times as large, in r²SCAN at the lower cutoff and with no new search. The heights of 27 saddles moved by 0.12 eV (root mean square; 9% of the mean barrier), and by up to 0.3, while 1 didn't converge. None of those cells was of lowered density. Some of a site's depth in a hybrid may be a gain of the film's that r²SCAN lacks. The remaining tests were of single hops in such films. At the full cutoff and with opposite finite differences, 12 hops' r²SCAN prefactors moved by 0.08 of a decade (root mean square; 20%), but the harmonic approximation itself wasn't tested. At the same structures, 31 r²SCAN barriers differed in VASP by 0.05 eV (root mean square; 6%). Against the RPA at the same structures, 36 barriers of defects with H were on average 12% lower in r²SCAN, and 7 to 8% in HSE06 and DD-PBE0, while HISS's scattered by 12%. For 24 of bare vacancies, the root mean square difference was 5% in HSE06 and DD-PBE0, 10% in r²SCAN and 14% in HISS.", "lab_check": "For H⁺ in crystalline In₂O₃, HSE06's diffusivity at 450 °C was 6 times the measured one, within our bar of 30 times, but its activation energy was 44% (0.21 eV) too high, which misses our bar of 25%. In amorphous InGaZnO₄, HSE06's diffusivity (a geometric mean of eight cells) was off from four measured ones by a factor of 12 (from the logarithms' root mean square), within the bar of 30, being about 12 times too low at 100 °C and 19 times too high at 400. Its activation energy was 54% (0.44 eV) over the slope through those four, which misses the bar of 25%, and the other methods' were 46 to 68% over. The search was widened after the first comparison, in which HSE06 had a factor of 14 and 61%. The four are from one study, by way of a later paper's figure, of films rich in H whose ratio we took to be 1:1:1, and don't lie on one line: deuterium's slope up to 200 °C is 0.89 eV, and H's from 300 °C is 1.29. In crystalline ZnO, where we set no bar as measured slopes disagree, HSE06's diffusivity at 300 °C was about 85 times two measured ones, which traps may lower. Models of films' anneals and transistors' drift that were built on like calculations have missed their tests against measurements.", "cell": {"name": "cell 1", "atoms": "Ga36 Zn36 O90", "side_Å": 12.61, "film's_density_g/cm³": 5.17, "defects_per_cm³": "5e+20"}, "search": "408 relaxations and 370 tried hops (10 of them in the last stage) gave 287 minima and 309 saddles that were kept. Of those, 6 sites and 16 tops were converged at 540 eV and kept, which in r²SCAN at 300 °C have 96% of the defect's time and 59% of the resistance. The main ones are given.", "lowest_sites": [{"site": "O 108 (GaZn3)", "hydrogen": [{"nearest_O_Å": 0.966, "next_O_Å": 2.66, "between_those_O_Å": 3.34, "nearest_O's_metals": "Zn at 2.02 Å (4 O), Zn at 2.07 Å (4 O), Zn at 2.24 Å (5 O)", "Bader_charge_e": 0.56}], "film's_change": {"furthest_move": "Ga by 1.38 Å", "move_over_0.5_Å": "2 Ga and 2 Zn", "bonds_broken": "2 Ga–O", "bonds_made": "2 Ga–O and 2 Zn–O"}, "over_the_lowest_eV": {"r²SCAN": 0.0, "HSE06": 0.0, "DD-PBE0": 0.0, "HISS": 0.0, "HSE06, relaxed": 0.0}, "share_of_the_defect's_time_in_r²SCAN": {"100 °C": "83%", "400 °C": "60%"}}, {"site": "O 106 (Zn3)", "hydrogen": [{"nearest_O_Å": 0.969, "next_O_Å": 2.49, "between_those_O_Å": 2.79, "nearest_O's_metals": "Zn at 1.95 Å (4 O), Zn at 1.95 Å (4 O), Zn at 2.36 Å (4 O)", "Bader_charge_e": 0.59}], "film's_change": {"furthest_move": "Zn by 0.39 Å"}, "over_the_lowest_eV": {"r²SCAN": 0.08, "HSE06": 0.14, "DD-PBE0": 0.19, "HISS": 0.29, "HSE06, relaxed": 0.14}, "share_of_the_defect's_time_in_r²SCAN": {"100 °C": "11%", "400 °C": "18%"}}], "lowest_way_across_in_r²SCAN": {"steps": 15, "sites": "O 90 (GaZn3), O 155 (Ga2Zn), O 106 (Zn3), O 83 (GaZn2), O 133 (Ga3), O 105 (GaZn3), O 90 (GaZn3)"}, "limiting_steps": [{"step": "the proton moves to another O", "top": "a saddle", "sites": ["GaZn3", "GaZn3"], "H_moves_Å": 0.96, "film's_change": {"furthest_move": "Zn by 0.95 Å", "move_over_0.5_Å": "1 Zn", "bonds_broken": "1 Zn–O", "bonds_made": "1 Zn–O"}, "hydrogen": [{"nearest_O_Å": 1.132, "next_O_Å": 1.31, "between_those_O_Å": 2.44, "nearest_O's_metals": "Ga at 1.90 Å (4 O), Zn at 2.00 Å (4 O), Zn at 2.10 Å (4 O)", "Bader_charge_e": 0.61}], "atoms_within_3.5_Å_of_the_moving_H_xyz": "H 0.00 0.00 0.00; O 1.08 0.15 -0.31; O -1.22 -0.30 0.36; Zn 1.30 -1.00 1.32; Zn -1.56 1.34 -0.79; Ga 1.35 2.03 -0.36; Zn 0.88 -0.53 -2.29; Zn -1.74 -1.78 -0.70; O -0.33 2.59 0.09; O -0.81 0.81 -2.51; O -0.49 -1.83 -2.25; O 0.84 -2.78 0.98; Ga -2.65 0.24 1.62; O 1.02 -0.34 3.13; O -1.52 1.32 2.67", "imaginary_wavenumber_cm⁻¹": 248, "over_the_lowest_site_eV": {"r²SCAN": 1.2, "HSE06": 1.31, "DD-PBE0": 1.43, "HISS": 1.64, "HSE06, relaxed": 1.31}, "prefactor_from_r²SCAN's_lowest_site_THz": {"100 °C": 630.0, "200 °C": 260.0, "300 °C": 150.0, "400 °C": 100.0}, "share_of_the_network's_resistance_in_r²SCAN": {"100 °C": "17%", "400 °C": "4%"}, "sets_the_barrier_in": ["r²SCAN", "HSE06", "HSE06, relaxed"]}, {"step": "the proton turns on its O", "top": "a saddle", "sites": ["GaZn3"], "H_moves_Å": 2.11, "film's_change": {"furthest_move": "Zn by 0.37 Å"}, "hydrogen": [{"nearest_O_Å": 0.961, "next_O_Å": 2.37, "between_those_O_Å": 3.07, "nearest_O's_metals": "Ga at 1.89 Å (4 O), Zn at 2.04 Å (4 O)", "Bader_charge_e": 0.55}], "atoms_within_3.5_Å_of_the_moving_H_xyz": "H 0.00 0.00 0.00; O 0.45 0.39 -0.76; Zn -1.09 -1.13 1.57; Ga 0.39 2.26 -0.57; O -2.32 -0.26 0.38; Zn -0.21 -0.38 -2.53; O 2.24 -0.42 1.53; O -0.35 -2.69 0.91; Zn -2.45 1.35 -0.80; O -1.30 2.68 -0.02; O -0.28 -0.20 3.01; O 1.87 2.49 0.55; Ga 2.98 1.01 0.66; O -1.59 -1.66 -2.37; O -1.88 0.97 -2.64; Zn -2.90 -1.61 -0.88; Zn 2.87 -1.32 -1.34; Ga 0.13 -3.39 -0.70", "imaginary_wavenumber_cm⁻¹": 328, "over_the_lowest_site_eV": {"r²SCAN": 1.22, "HSE06": 1.33, "DD-PBE0": 1.42, "HISS": 1.57, "HSE06, relaxed": 1.32}, "prefactor_from_r²SCAN's_lowest_site_THz": {"100 °C": 240.0, "200 °C": 190.0, "300 °C": 160.0, "400 °C": 150.0}, "share_of_the_network's_resistance_in_r²SCAN": {"100 °C": "14%", "400 °C": "6%"}}, {"step": "the proton turns on its O", "top": "a saddle", "sites": ["Ga2Zn"], "H_moves_Å": 1.66, "film's_change": {"furthest_move": "Zn by 1.29 Å", "move_over_0.5_Å": "1 Zn", "bonds_broken": "1 Zn–O", "bonds_made": "1 Zn–O"}, "hydrogen": [{"nearest_O_Å": 0.972, "next_O_Å": 2.36, "between_those_O_Å": 2.9, "nearest_O's_metals": "Ga at 1.91 Å (4 O), Ga at 1.92 Å (4 O)", "Bader_charge_e": 0.6}], "atoms_within_3.5_Å_of_the_moving_H_xyz": "H 0.00 0.00 0.00; O 0.60 0.55 0.53; O -1.32 1.22 -1.53; Ga -0.21 0.88 2.23; O -1.92 -1.45 -0.16; Ga 1.25 2.05 -0.45; Zn -2.43 0.42 -0.12; Zn -0.01 0.27 -2.65; O -1.99 0.91 1.76; O 1.45 1.50 -2.15; Zn 2.20 -1.84 1.06; O 0.50 -2.63 1.69; O -0.26 -1.69 -2.74; Zn -1.39 -2.82 1.10; O 2.39 -2.22 -0.72; Ga -1.67 -2.37 -1.70; O 0.08 3.46 -0.49", "imaginary_wavenumber_cm⁻¹": 45, "over_the_lowest_site_eV": {"r²SCAN": 1.1, "HSE06": 1.23, "DD-PBE0": 1.3, "HISS": 1.42, "HSE06, relaxed": 1.23}, "prefactor_from_r²SCAN's_lowest_site_THz": {"100 °C": 27.0, "200 °C": 24.0, "300 °C": 22.0, "400 °C": 21.0}, "share_of_the_network's_resistance_in_r²SCAN": {"100 °C": "7%", "400 °C": "4%"}}, {"step": "the proton turns on its O", "top": "a saddle", "sites": ["Ga2Zn2"], "H_moves_Å": 2.47, "film's_change": {"furthest_move": "O by 0.54 Å", "move_over_0.5_Å": "1 O"}, "hydrogen": [{"nearest_O_Å": 0.971, "next_O_Å": 1.8, "between_those_O_Å": 2.71, "nearest_O's_metals": "Ga at 1.84 Å (4 O), Zn at 1.97 Å (5 O)", "Bader_charge_e": 0.56}], "atoms_within_3.5_Å_of_the_moving_H_xyz": "H 0.00 0.00 0.00; O -0.84 -0.46 0.15; O 1.35 1.13 0.37; Ga 1.94 -0.59 -0.20; Ga -1.88 0.84 -0.65; Zn -0.16 1.61 1.55; O 1.31 -0.94 -1.88; Zn -0.83 -2.43 0.26; O -0.78 1.87 -1.74; O 1.45 -2.25 0.47; O -2.09 1.75 1.02; O -1.62 -0.47 -2.67; O 0.33 0.68 3.20; Zn 1.98 2.47 -1.06", "imaginary_wavenumber_cm⁻¹": 175, "over_the_lowest_site_eV": {"r²SCAN": 1.31, "HSE06": 1.36, "DD-PBE0": 1.4, "HISS": 1.43, "HSE06, relaxed": 1.36}, "prefactor_from_r²SCAN's_lowest_site_THz": {"100 °C": 22.0, "200 °C": 22.0, "300 °C": 23.0, "400 °C": 23.0}, "share_of_the_network's_resistance_in_r²SCAN": {"100 °C": "1%", "400 °C": "7%"}, "sets_the_barrier_in": ["DD-PBE0"]}, {"step": "the proton turns on its O", "top": "a saddle", "sites": ["Ga2Zn"], "H_moves_Å": 2.57, "film's_change": {"furthest_move": "O by 0.98 Å", "move_over_0.5_Å": "2 O and 1 Zn", "bonds_made": "2 Zn–O"}, "hydrogen": [{"nearest_O_Å": 0.963, "next_O_Å": 2.34, "between_those_O_Å": 2.95, "nearest_O's_metals": "Ga at 1.88 Å (4 O), Ga at 1.90 Å (4 O)", "Bader_charge_e": 0.57}], "atoms_within_3.5_Å_of_the_moving_H_xyz": "H 0.00 0.00 0.00; O -0.40 -0.63 -0.61; Zn 0.61 1.43 1.67; Ga -0.55 -2.23 0.39; O -1.23 0.88 1.78; Ga -1.41 0.33 -1.88; O 0.98 -1.85 1.36; O -1.11 2.03 -1.29; O 2.45 1.18 1.62; Zn -2.43 -0.63 2.14; O -2.26 -2.32 1.06", "imaginary_wavenumber_cm⁻¹": 336, "over_the_lowest_site_eV": {"r²SCAN": 1.17, "HSE06": 1.32, "DD-PBE0": 1.38, "HISS": 1.51, "HSE06, relaxed": 1.31}, "prefactor_from_r²SCAN's_lowest_site_THz": {"100 °C": 17.0, "200 °C": 14.0, "300 °C": 13.0, "400 °C": 12.0}, "share_of_the_network's_resistance_in_r²SCAN": {"100 °C": "0%", "400 °C": "0%"}, "sets_the_barrier_in": ["HISS"]}], "long-range_barrier_eV": {"r²SCAN": 1.2, "HSE06": 1.31, "DD-PBE0": 1.4, "HISS": 1.51, "HSE06, relaxed": 1.31}, "its_range_across_methods": {"eV": 0.31, "percent_of_their_mean": 23}, "that_barrier_plus_the_lowest_site's_formation_energy_eV": {"r²SCAN": 0.59, "HSE06": 0.88, "DD-PBE0": 1.43, "HISS": 1.31, "HSE06, relaxed": 0.9}, "level_(+1/−1)_between_the_lowest_forms,_with_H⁻_alone_at_−1,_from_the_conduction_edge_eV": {"r²SCAN": 0.36, "HSE06": 0.12, "DD-PBE0": -0.41, "HISS": -0.31, "HSE06, relaxed": 0.1}, "that_level_with_the_lower_of_H⁻_and_a_hydroxyl_beside_two_trapped_electrons_eV": {"r²SCAN": 0.36, "HSE06": 0.12, "DD-PBE0": -0.41, "HISS": -0.31, "HSE06, relaxed": 0.1}, "methods_agree_on_that_one's_sign": false, "diffusivity": {"100 °C": {"log10_of_D_in_cm²/s": {"r²SCAN": -16.5, "HSE06": -17.7, "DD-PBE0": -18.8, "HISS": -20.6, "HSE06, relaxed": -17.7}, "range_in_decades": 4.1, "log10_of_D_at_the_edge": {"r²SCAN": -16.5, "HSE06": -17.7, "DD-PBE0": -31.2, "HISS": -30.3, "HSE06, relaxed": -17.7}, "proton's_over_deuteron's_in_r²SCAN": 1.4}, "200 °C": {"log10_of_D_in_cm²/s": {"r²SCAN": -13.3, "HSE06": -14.2, "DD-PBE0": -14.9, "HISS": -16.2, "HSE06, relaxed": -14.2}, "range_in_decades": 3.0, "log10_of_D_at_the_edge": {"r²SCAN": -13.3, "HSE06": -14.2, "DD-PBE0": -24.7, "HISS": -23.9, "HSE06, relaxed": -14.2}, "proton's_over_deuteron's_in_r²SCAN": 1.4}, "300 °C": {"log10_of_D_in_cm²/s": {"r²SCAN": -11.1, "HSE06": -11.8, "DD-PBE0": -12.4, "HISS": -13.4, "HSE06, relaxed": -11.8}, "range_in_decades": 2.3, "log10_of_D_at_the_edge": {"r²SCAN": -11.1, "HSE06": -11.8}, "proton's_over_deuteron's_in_r²SCAN": 1.4}, "400 °C": {"log10_of_D_in_cm²/s": {"r²SCAN": -9.6, "HSE06": -10.2, "DD-PBE0": -10.6, "HISS": -11.4, "HSE06, relaxed": -10.2}, "range_in_decades": 1.8, "log10_of_D_at_the_edge": {"r²SCAN": -9.6, "HSE06": -10.2, "DD-PBE0": -17.4, "HISS": -16.8, "HSE06, relaxed": -10.2}, "proton's_over_deuteron's_in_r²SCAN": 1.4}}, "Arrhenius_fit_of_D": {"activation_energy_eV": {"r²SCAN": 1.14, "HSE06": 1.26, "DD-PBE0": 1.35, "HISS": 1.51, "HSE06, relaxed": 1.25}, "log10_of_D0_in_cm²/s": {"r²SCAN": -1.1, "HSE06": -0.8, "DD-PBE0": -0.5, "HISS": -0.1, "HSE06, relaxed": -0.8}}, "notes": ["The defect was undone at 65 minima of charge +1, and the film gained under 0.05 eV at each."], "run_times": ["rough r²SCAN relaxations of a search, in our DFT code, 67 runs (162 atoms): 34 to 182 s each on 4 vCPUs (AMD EPYC, Intel Xeon).", "rough r²SCAN searches for saddles, from guesses or nudged elastic bands, with their descents, in our DFT code, 358 runs (163 atoms): 101 to 3,072 s each on 4 vCPUs (AMD EPYC, Intel Xeon).", "rough r²SCAN searches for saddles, from guesses or nudged elastic bands, with their descents, in our DFT code, 10 runs (163 atoms): 96 to 2,262 s each on 8 vCPUs (AMD EPYC, Intel Xeon).", "rough r²SCAN relaxations of a search, in our DFT code, 4 runs (162 atoms): 48 to 354 s each on 8 vCPUs (AMD EPYC, Intel Xeon).", "r²SCAN relaxation and single point, in our DFT code, 6 runs (163 atoms): 149 to 458 s each on 8 vCPUs (AMD EPYC, Intel Xeon).", "single points in HSE06, DD-PBE0, HISS, with the search for lower states, in our DFT code, 19 runs (163 atoms): 36 to 68 s each on one H100.", "HSE06 relaxation and single point, in our DFT code, 4 runs (163 atoms): 20 to 25 s each on one H100.", "the whole cell's rough r²SCAN force constants, by finite differences, in our DFT code, 7 runs (163 atoms): 4,985 to 20,597 s each on 4 vCPUs (AMD EPYC, Intel Xeon).", "single points in HSE06, DD-PBE0, HISS, with the search for lower states, in our DFT code, 3 runs (163 atoms): 723 to 921 s each on 16 vCPUs (AMD EPYC, Intel Xeon).", "HSE06 relaxation and single point, in our DFT code, 2 runs (163 atoms): 552 to 578 s each on 16 vCPUs (AMD EPYC).", "the whole cell's rough r²SCAN force constants, by finite differences, in our DFT code, 15 runs (163 atoms): 106 to 161 s each on one H100.", "r²SCAN saddle search and single point, in our DFT code, 16 runs (163 atoms): 180 to 694 s each on 8 vCPUs (AMD EPYC, Intel Xeon).", "HSE06 saddle search and single point, in our DFT code, 15 runs (163 atoms): 22 to 38 s each on one H100.", "HSE06 saddle search and single point, in our DFT code (163 atoms): 735 s on 16 vCPUs (Intel Xeon).", "the molecule H₂ in each method, in our DFT code (2 atoms): 50 s on one H200."]}